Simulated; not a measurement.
{"formula": "K2Ti(IO3)6", "space_group": "R-3", "property": "orbital make-up of the electronic states", "method": {"name": "r²SCAN, with Löwdin's projections of the states", "program": "our DFT code", "known_error": "In our tests on 61 crystals, our DFT code and VASP agreed within 0.05 eV on a centre and 1 point on a share nine times in ten, but another choice of orbitals often changes a share by 10 to 60% of itself, and typically moves a centre by 0.1 eV, or by 0.3 for an early metal's d and 0.7 for a metal's p."}, "notes": ["Our DFT code projects the states on free atoms' orbitals, made orthogonal by Löwdin's method, and our own script averages over energy, so counts and shares are approximate.", "A shell's centre is the mean energy of the middle 80% of its filled states, over all its element's atoms, and its marks are the means around their 10% and 90% points. Its count includes its share of the bonds, so a formally empty shell has one too.", "What a shell has below the lowest energy that is counted, as in the 2s bands of N, O and F, is left out, so its count can be short.", "Energies are from the valence-band top, and states are counted down to −12 eV, or −17 for K 3p. A shell may have gaps between its marks, so its centre is a mean and needn't be a level. Weight in a distant band can pull a mark far out, and the centre too.", "The shares of the highest filled and the lowest empty state are means over any states that are degenerate with them. Those within 0.3 eV can differ, since a flatter band nearby can outweigh that state.", "The rest of the states lies in shells that aren't named, such as most elements' outer s, or in no orbital, as between the atoms. Most metals' empty p shells aren't projected on, so their neighbours' counts and shares take in part of that weight.", "These states are calculated without spin–orbit coupling, which would split I 5p.", "The remaining notes are on the crystal's structure and ground state.", "In a wide-gap oxide of Ti, V, Nb, Ta, Mo or W, the gap in r²SCAN is typically 0 to 15% below the measured edge of absorption, by our tests."], "structure": {"cell": {"a": 11.293, "c": 11.373}, "sites": [["K", "6c", 0, 0, 0.3243], ["Ti", "3a", 0, 0, 0], ["I", "18f", 0.0152, 0.4014, 0.7768], ["O", "18f", 0.0513, 0.5737, 0.3601], ["O", "18f", 0.0688, 0.5448, 0.1186], ["O", "18f", 0.0637, 0.1578, 0.1044]], "relaxed_in": "r²SCAN", "starting_structure": "a measured one from the Crystallography Open Database"}, "values": {"filled_shells": {"K 3p": {"electrons_per_atom": 6.0, "centre_eV": -10.9, "lower_mark_eV": -11.1, "upper_mark_eV": -10.7}, "Ti 3d": {"electrons_per_atom": 1.9, "centre_eV": -3.51, "lower_mark_eV": -6.7, "upper_mark_eV": -1.4}, "I 5p": {"electrons_per_atom": 2.2, "centre_eV": -5.05, "lower_mark_eV": -7.4, "upper_mark_eV": -2.2}, "O 2p": {"electrons_per_atom": 4.9, "centre_eV": -2.29, "lower_mark_eV": -5.7, "upper_mark_eV": -0.6}}, "shares_within_0.3_eV_of_the_valence_band_top_percent": {"O 2p": 84, "I 5p": 6, "the rest": 10}, "shares_within_0.3_eV_of_the_conduction_band_bottom_percent": {"Ti 3d": 69, "O 2p": 15, "I 5p": 11, "the rest": 5}, "shares_of_the_highest_filled_state_percent": {"O 2p": 81, "I 5p": 6, "the rest": 13}, "shares_of_the_lowest_empty_state_percent": {"Ti 3d": 61, "I 5p": 20, "O 2p": 13, "the rest": 6}}, "ground_state": {"method": "r²SCAN", "program": "our DFT code", "energy_above_hull_meV_per_atom": 0, "magnetic_order": "none"}, "notes_on_the_results": {"notes": ["The highest energy at which K 3p holds most of the states is −10.71 eV, with no empty range between that and the next filled states."]}, "run_times": {"this_property": ["Our DFT code, r²SCAN single point with density of states (27 atoms, 4×4×4 k-mesh, 8×8×8 k-mesh for the density of states): 51 s on 16 vCPUs (AMD EPYC)."]}}